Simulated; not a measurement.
{"formula": "Sr6Ca2CoFe7O24", "space_group": "Cmm2", "property": "magnetic ground state among collinear orders", "method": {"name": "r²SCAN+U (U = 2.3 eV on Co and 2.5 eV on Fe)", "program": "dft", "known_error": "On oxides and halides with a U in our tests, it told rightly whether a magnet has a net moment or is an antiferromagnet in 158 of 184, missed measured ordered moments by 0.3 μB on average, and gave an order to 10 of 11 that really have none. Its competing phases and elements may have used any of our builds. Put on one zero, their energies agreed within 0.13 meV per atom in nine of ten, but about one magnetic run in fifty ended in another state."}, "notes": ["The moments are spins alone, and a site's is that within a sphere whose radius is about 0.4 of its atom's shortest bond.", "A label such as Fe1 counts that element's sites, in the structure's order.", "The polarisation is averaged over about 0.1 eV."], "caution": "Some of these results are doubtful; see the notes after them.", "values": {"magnetic_order": "ferromagnetic", "kind_of_order_is_decided_in_this_method": true, "net_moment_μB_per_formula_unit": 31.0, "magnetisation_T": 0.8, "site_moments_μB": {"Co": 2.56, "Fe1": 3.49, "Fe2": 3.44, "Fe3": 3.44, "Fe4": 3.33, "Fe5": 3.47, "O1": 0.19, "O2": 0.18, "O3": 0.05, "O4": 0.06, "O5": 0.06, "O6": 0.06, "O7": 0.08, "O8": 0.06, "O9": 0.04, "O10": 0.06}, "spin_polarisation_at_fermi_level_percent": 98, "whole_band_gap_of_the_insulating_spin_eV": 0.75, "list_of_orders": [{"order": "parallel spins", "energy_meV_per_magnetic_atom": 0}, {"order": "spins opposed in none of the Co–Fe1 pairs at 3.79 Å, none of the Fe4–Fe5 pairs at 3.79 Å, none of the Fe2–Fe3 pairs at 3.80 Å, none of the Co–Fe4 pairs at 3.84 Å and all of the Fe2–Fe3 pairs at 3.84 Å", "energy_meV_per_magnetic_atom": 20}, {"order": "spins opposed in all of the Co–Fe1 pairs at 3.79 Å, all of the Fe4–Fe5 pairs at 3.79 Å, all of the Fe2–Fe3 pairs at 3.80 Å, none of the Co–Fe4 pairs at 3.84 Å and none of the Fe2–Fe3 pairs at 3.84 Å", "energy_meV_per_magnetic_atom": 25}, {"order": "Co opposed to Fe (spins opposed in all of the Co–Fe1 pairs at 3.79 Å, none of the Fe4–Fe5 pairs at 3.79 Å, none of the Fe2–Fe3 pairs at 3.80 Å, all of the Co–Fe4 pairs at 3.84 Å and none of the Fe2–Fe3 pairs at 3.84 Å)", "energy_meV_per_magnetic_atom": 60}, {"order": "spins opposed in all of the Co–Fe1 pairs at 3.79 Å, all of the Fe4–Fe5 pairs at 3.79 Å, all of the Fe2–Fe3 pairs at 3.80 Å, all of the Co–Fe4 pairs at 3.84 Å and all of the Fe2–Fe3 pairs at 3.84 Å", "energy_meV_per_magnetic_atom": 367}]}, "structure": {"cell": {"a": 10.855, "b": 10.865, "c": 7.633}, "sites": [["Sr", "4d", 0.2502, 0, 0], ["Sr", "4d", 0.25, 0, 0.4964], ["Sr", "4e", 0, 0.2502, -0.0006], ["Ca", "4e", 0, 0.2512, 0.493], ["Co", "2a", 0, 0, 0.249], ["Fe", "2a", 0, 0, 0.7454], ["Fe", "2b", 0, 0.5, 0.2495], ["Fe", "2b", 0, 0.5, 0.7465], ["Fe", "4c", 0.25, 0.25, 0.2497], ["Fe", "4c", 0.25, 0.25, 0.7466], ["O", "2a", 0, 0, 0.0109], ["O", "2a", 0, 0, 0.4856], ["O", "2b", 0, 0.5, 0.4978], ["O", "2b", 0, 0.5, 0.9985], ["O", "4c", 0.25, 0.25, 0.5004], ["O", "4c", 0.25, 0.25, 0.9959], ["O", "8f", 0.1224, 0.124, 0.745], ["O", "8f", 0.1276, 0.1305, 0.2517], ["O", "8f", 0.1237, 0.3746, 0.2517], ["O", "8f", 0.1238, 0.3745, 0.7449]], "relaxed_in": "r²SCAN+U (U = 2.3 eV on Co and 2.5 eV on Fe)", "starting_structure": "a calculated one from the Materials Project"}, "ground_state": {"method": "r²SCAN+U", "program": "dft", "energy_above_hull_meV_per_atom": 27}, "notes_on_the_results": {"notes": ["By their coarse meshes of k-points, the list's energies can be several meV off.", "The pairs that O bridges at over 140° are Co–O–Fe at 3.79 Å (180°) and 3.84 Å (178 to 180°); and Fe–O–Fe at 3.79 Å (180°) and 3.84 Å (179 to 180°).", "This is the lowest state found from 50 collinear starts. The list's distances and energies, per Co or Fe atom, are from rougher runs with fewer k-points, on the structure relaxed from parallel spins. With the two compared states relaxed and with the full k-points, the best other state lies 18.6 meV per Co or Fe atom higher. The list leaves out further states, from +29 up.", "The electrons with a U may settle in several states, and this is the lowest that a search found in this cell.", "It is a half-metal, with its gap in the minority spin.", "The crystal comes out as a metal with its U, which suits insulators: a U favours moments, and an order of charges or orbitals that would open a gap can be missed."]}}